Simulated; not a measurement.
{"formula": "TiNiSn", "space_group": "F-43m", "property": "lattice thermal conductivity", "of": {"temperature_K": 300}, "method": {"name": "the phonons' Boltzmann equation with three-phonon, four-phonon and isotope scattering, and wave-like tunnelling between branches, on forces from r²SCAN", "program": "The DFT code, phono3py 4.13 and FourPhonon 1.3, with our own scripts for the force constants", "known_error": "In our test of r²SCAN near 300 K on 44 crystals that are bonded in three dimensions, it lay typically 13% above single crystals' measured values and 50% above polycrystals', and one in ten was off by a factor of 2."}, "notes": ["The crystal is taken as perfectly ordered, and any mixing of its elements on one kind of site, as in a solid solution, would usually lower the conductivity, and greatly if their masses differ widely.", "The conductivity is a mean over directions, for the perfect lattice as it is at 0 K, whether or not that survives to this temperature.", "The force constants were fitted to the forces in 78 randomly displaced supercells, with Born charges found by perturbation theory with r²SCAN.", "The strongest bonds set the cubic forces' share, which says little of a loosely held atom.", "The carriers' medians are weighted by the heat that each mode carries, and that of the free path needn't be the product of the other two. These medians follow whichever modes still carry the heat, so more scattering can raise them.", "Branches are counted from the lowest at each wavevector.", "The phonons' mesh has 4,913 wavevectors, and a listed mode's share of the heat is that of all its equivalent wavevectors together. The modes nearest Γ also stand for the longer waves that the mesh misses, so their shares, and those of the lowest frequencies, depend on the mesh.", "The grains' walls are taken to scatter every phonon.", "Wavevectors q are in the reciprocal axes of the conventional cell.", "The values leave out spin–orbit coupling.", "The remaining notes are on the crystal's structure and ground state.", "In an intermetallic compound, boride, carbide or silicide of a transition metal, the gap in r²SCAN can be too wide as well as too narrow."], "caution": "The crystal's structure or ground state is in some doubt; see the notes after the results.", "structure": {"cell": {"a": 5.905}, "sites": [["Ti", "4a", 0, 0, 0], ["Ni", "4c", 0.25, 0.25, 0.25], ["Sn", "4b", 0.5, 0.5, 0.5]], "relaxed_in": "r²SCAN", "starting_structure": "a calculated one from the Materials Project"}, "values": {"conductivity_W_per_m_K": 18, "isotopically_pure_conductivity_W_per_m_K": 19, "conductivity_in_100_nm_grains_W_per_m_K": 8.9, "frequency_below_which_heat_is_carried_in_100_nm_grains_cm-1": {"50%": 89, "90%": 147}, "percent_of_heat_by_the_lowest_three_branches_in_100_nm_grains": 91, "lattice_thermal_diffusivity_mm2_per_s": 7.9, "isochoric_heat_capacity_MJ_per_m3_K": 2.23, "heat_carriers": {"median_free_path_nm": 100, "median_speed_km_per_s": 3.0, "median_lifetime_ps": 30, "percent_of_heat_capacity_that_carries_half_the_heat": 1.5}, "frequency_below_which_heat_is_carried_cm-1": {"50%": 74, "90%": 126}, "percent_of_heat_by_frequency_cm-1": {"0 to 40": 18, "40 to 60": 17, "60 to 80": 24, "80 to 100": 17, "100 to 120": 12, "120 to 140": 5, "140 to 160": 2, "over 160": 5}, "percent_of_heat_by_branch": {"1": 29, "2": 30, "3": 36, "4": 2, "5": 1, "6": 1, "7 to 9": 1}, "modes_that_carry_the_most_heat": [{"branch": 3, "at": "q = (1/17, 1/17, 1/17)", "equivalent_wavevectors": 8, "frequency_cm-1": 33, "speed_km_per_s": 5.6, "lifetime_ps": 130, "percent_of_heat": 5.4}, {"branch": 3, "at": "q = (3/17, 1/17, 1/17)", "equivalent_wavevectors": 24, "frequency_cm-1": 62, "speed_km_per_s": 5.4, "lifetime_ps": 44, "percent_of_heat": 3.8}, {"branch": 3, "at": "q = (2/17, 2/17, 0)", "equivalent_wavevectors": 12, "frequency_cm-1": 53, "speed_km_per_s": 5.4, "lifetime_ps": 76, "percent_of_heat": 3.5}, {"branch": 3, "at": "q = (3/17, 3/17, 1/17)", "equivalent_wavevectors": 24, "frequency_cm-1": 79, "speed_km_per_s": 5.0, "lifetime_ps": 39, "percent_of_heat": 2.5}, {"branch": 3, "at": "q = (4/17, 2/17, 0)", "equivalent_wavevectors": 24, "frequency_cm-1": 82, "speed_km_per_s": 5.1, "lifetime_ps": 33, "percent_of_heat": 2.2}, {"branch": 3, "at": "q = (2/17, 2/17, 2/17)", "equivalent_wavevectors": 8, "frequency_cm-1": 64, "speed_km_per_s": 5.3, "lifetime_ps": 80, "percent_of_heat": 2.1}, {"branch": 1, "at": "q = (5/17, 3/17, 1/17)", "equivalent_wavevectors": 48, "frequency_cm-1": 59, "speed_km_per_s": 2.7, "lifetime_ps": 49, "percent_of_heat": 1.8}, {"branch": 1, "at": "q = (4/17, 2/17, 0)", "equivalent_wavevectors": 24, "frequency_cm-1": 46, "speed_km_per_s": 2.9, "lifetime_ps": 78, "percent_of_heat": 1.7}], "heat_capacity_weighted_anharmonic_linewidth_percent_of_frequency": 0.57, "cubic_forces_at_classical_thermal_displacements_percent_of_harmonic": 14, "four_phonon_percent_of_heat_carrying_phonons_scattering": 3, "tunnelling_percent_of_conductivity": 0}, "measured": ["Measured: thermal conductivity 7 W/(m K) (half-Heusler, 298 K, cast, total).", "Measured: thermal conductivity 9 W/(m K) (half-Heusler, polycrystal, 298 K, approximate, total)."], "ground_state": {"method": "r²SCAN", "program": "dft", "energy_above_hull_meV_per_atom": 0, "magnetic_order": "none"}, "notes_on_the_results": {"notes": ["The conductivity would be 4% higher without four-phonon scattering, and 3% lower in the relaxation-time approximation.", "Our own correction for the longest sound waves, which phono3py's mesh samples poorly, gives 7% of the conductivity.", "By the fitted force constants, the lowest optical mode at Γ is 224 cm⁻¹, with 47% of its kinetic energy on Sn, 30% on Ti and 23% on Ni; and the lowest mode of the waves that double the cell, at X, is 109 cm⁻¹, moving the atoms mostly across the wavevector, with 72% of its kinetic energy on Sn, 16% on Ni and 12% on Ti.", "A separate calculation of its harmonic spectrum, by frozen waves, found no imaginary mode at its own wavevectors.", "The remaining notes are on the crystal's structure and ground state.", "Learned potentials relaxed some other structures of this formula and put them higher, and DFT didn't calculate them, so one may still be lower."]}, "run_times": {"this_property": ["Drawing of randomly displaced supercells: 1 s on 4 vCPUs (AMD EPYC).", "r²SCAN single point, 78 runs: from 9 s (18 atoms, 18 k-points) to 81 s (30 atoms, 48 k-points) on 4 vCPUs, summing to 45 min.", "r²SCAN single point, 3 runs (30 atoms): from 16 s (36 k-points) to 45 s (48 k-points) on 16 vCPUs, summing to 91 s.", "r²SCAN single point (27 atoms, 16 k-points): 3 s on one H100 GPU.", "r²SCAN DFPT permittivity and Born charges with their ground state (3 atoms, 432 k-points, further k-points of its own for the field's response): 6 s on 4 vCPUs (Intel Xeon Platinum 8488C).", "phono3py and FourPhonon, phonon Boltzmann transport with three-phonon scattering and randomly sampled four-phonon processes, after a fit of force constants to given forces (3 atoms, 4,913 three-phonon q-points): 66 s on 16 vCPUs (Intel Xeon).", "Together these used 3.7 vCPU-hours and 3 s of an H100."]}}